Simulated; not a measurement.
{"formula": "CsTbTe2", "space_group": "P6_3/mmc", "property": "effective masses", "method": {"name": "r²SCAN+rVV10 without spin–orbit coupling or phonons, as the bare bands' conductivity masses, averaged over each edge's carriers at 300 K", "program": "Our DFT code and BoltzTraP2 26.3.1", "known_error": "We have no test with 4f electrons in the core, and in our tests against HSE06 with spin–orbit coupling, r²SCAN's mean masses were 8% off for the electrons of 12 semiconductors and 13% off for the holes of nine, which were mostly too light."}, "notes": ["A carrier's mass is the harmonic mean over directions.", "The distance to the next band is the least at one k-point, among the states within 0.1 eV of the edge.", "Spin–orbit coupling on its heavy atoms can change the masses markedly.", "Real 4f levels, which are left out, can lie within the gap, and then take the place of a band edge.", "Spin–orbit coupling splits a degenerate valence top, and can make the holes' density-of-states mass lighter.", "Values are capped at 50 mₑ. A heavier mass is only rough, and the interpolation's noise can make it far too light.", "The remaining notes are on the crystal's structure and ground state.", "Tb is calculated as trivalent, with its 4f electrons held in the core, so their moment and levels are left out. Its PAW file is pslibrary's, regenerated with an added f projector that was set by agreement with VASP.", "The gap in r²SCAN+rVV10 is typically 20 to 30% too narrow, by our tests.", "With spin–orbit coupling a gap in r²SCAN+rVV10 is usually too narrow, so it needn't be nearer the real one than the gap without.", "The ground state's values with spin–orbit coupling are our DFT code's without it, plus the changes that VASP finds in r²SCAN, since our DFT code can't add it with our PAW files that hold 4f electrons in the core."], "caution": "The crystal's structure or ground state is in some doubt; see the notes after the results.", "structure": {"cell": {"a": 4.503, "c": 17.703}, "sites": [["Cs", "2c", "1/3", "2/3", 0.25], ["Tb", "2a", 0, 0, 0], ["Te", "4f", "1/3", "2/3", 0.5962]], "relaxed_in": "r²SCAN+rVV10", "starting_structure": "a calculated one, made by putting other elements into a structure from the Materials Project or the Crystallography Open Database and relaxing it with the learned potential PET-OMat"}, "values": {"electron_mass_mₑ": 0.47, "electron_masses_by_direction_mₑ": {"in the ab plane": 0.43, "along c": 0.58}, "electron_density_of_states_mass_mₑ": 1.2, "effective_density_of_conduction_states_at_300_K_per_cm3": 3.2e+19, "conduction_bottom_at": "M", "distance_to_the_next_conduction_band_eV": 0.19, "hole_mass_mₑ": 0.64, "hole_masses_by_direction_mₑ": {"in the ab plane": 0.43, "along c": "over 50"}, "hole_density_of_states_mass_mₑ": 2.4, "effective_density_of_valence_states_at_300_K_per_cm3": 9.4e+19, "valence_top_at": "Γ", "distance_to_the_next_valence_band_eV": 0.0}, "ground_state": {"method": "r²SCAN+rVV10", "program": "our DFT code", "energy_above_hull_meV_per_atom": 0, "magnetic_order_without_4f_moments": "none"}, "notes_on_the_results": {"notes": ["Holes, whose edge lies at Γ: 0.43 mₑ in the ab plane and over 92 along c, with a harmonic mean of 0.64. Their density-of-states mass, with all bands and valleys, is 2.41 mₑ. Four bands meet at the edge, to within 5 meV.", "The remaining notes are on the crystal's structure and ground state.", "The ground state's band edges weren't searched for again with spin–orbit coupling, so its gap with that may be too wide."]}, "run_times": {"this_property": ["Our DFT code, r²SCAN+rVV10 single point with band energies, 2 runs (8 atoms, 50 k-points): 15 s (bands at 1 k-point) and 24 s (bands at 24 k-points) on 4 vCPUs (Intel Xeon).", "Our DFT code, r²SCAN+rVV10 single point with band energies, 5 runs (8 atoms, 50 k-points): from 9 s (bands at 140 k-points) to 21 s (bands at 320 k-points) on 16 vCPUs (Intel Xeon), summing to 71 s.", "BoltzTraP2, band interpolation and Boltzmann transport (8 atoms, 7 bands, 281 irreducible k-points): 17 s on 4 vCPUs (AMD EPYC).", "Together these used 23 vCPU-minutes."]}}